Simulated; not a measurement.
{"formula": "Ba5V5O14", "space_group": "C2", "property": "effective masses", "method": {"name": "r²SCAN+U without spin–orbit coupling or phonons, as the bare bands' conductivity masses, averaged over each edge's carriers at 300 K", "program": "The DFT code and BoltzTraP2 26.3.1"}, "notes": ["A carrier's mass is the harmonic mean over directions.", "The distance to the next band is the least at one k-point, among the states within 0.1 eV of the edge.", "A density-of-states mass is that of one band with both spins which would hold as many carriers.", "The moments are held in their order, which a real crystal may have lost at 300 K. Another order, even of nearly the same energy, can halve or double a heavy mass.", "Values are capped at 50 mₑ. A heavier mass is only rough, and the interpolation's noise can make it far too light.", "These masses can depend strongly on the U, and with the same U two codes differed by a quarter in one of our tests. Real carriers in such a crystal may hop as small polarons, which are left out.", "Coordinates of k are in the reciprocal axes of the conventional cell.", "The remaining notes are on the crystal's structure and ground state.", "In our tests on oxides, the gap in r²SCAN with a U missed measured ones by 0.5 eV on average, and was about as often too wide as too narrow.", "r²SCAN+U can choose the wrong magnetic order, or give one to a crystal that really has none."], "caution": "Some of these results are doubtful; see the notes after them.", "structure": {"cell": {"a": 10.009, "b": 5.782, "c": 12.004, "beta": 90.45}, "sites": [["Ba", "2a", 0, 0, 0], ["Ba", "4c", 0.1674, 0.5317, 0.7672], ["Ba", "4c", 0.1662, 0.5331, 0.4243], ["V", "2b", 0, 0.0288, 0.5], ["V", "4c", -0.0003, 0.0315, 0.7129], ["V", "4c", 0.1671, 0.5338, 0.1298], ["O", "4c", 0.0732, 0.2586, 0.6034], ["O", "4c", 0.0791, 0.8087, 0.599], ["O", "4c", 0.0841, 0.2816, 0.1795], ["O", "4c", 0.0826, 0.7762, 0.1972], ["O", "4c", 0.1514, 0.0359, 0.3942], ["O", "4c", 0.1659, 0.0356, 0.8075], ["O", "4c", 0.1712, 0.6029, 0.9914]], "relaxed_in": "r²SCAN+U (U = 1 eV on V)", "starting_structure": "a calculated one from the Materials Project"}, "values": {"electron_mass_mₑ": 9.6, "electron_masses_by_direction_mₑ": {"along a": 4.2, "along b": 16, "along c": "over 50"}, "electron_density_of_states_mass_mₑ": 4.9, "effective_density_of_conduction_states_at_300_K_per_cm3": 2.7e+20, "conduction_bottom_at": "zone-boundary point k = (1, 0, −0.5)", "distance_to_the_next_conduction_band_of_its_spin_eV": 0.19, "distance_to_the_conduction_bottom_of_the_other_spin_eV": 0.42, "hole_mass_mₑ": 2.9, "hole_masses_by_direction_mₑ": {"at 4° from a": 1.4, "along b": 3.6, "at 4° from the normal to the ab plane": 27}, "hole_density_of_states_mass_mₑ": 2.1, "effective_density_of_valence_states_at_300_K_per_cm3": 7.8e+19, "valence_top_at": "zone-boundary point k = (1, 0, 0)", "distance_to_the_next_valence_band_of_its_spin_eV": 0.06, "distance_to_the_valence_top_of_the_other_spin_eV": 2.2}, "ground_state": {"method": "r²SCAN+U", "program": "dft", "energy_above_hull_meV_per_atom": 1, "magnetic_order": "ferromagnetic", "kind_of_order_is_decided_in_this_method": false}, "notes_on_the_results": {"notes": ["The conduction band comes within 0.02 eV of its bottom at the zone-boundary point k = (1, 0, 0) too.", "Electrons, whose edge lies at the zone-boundary point k = (1, 0, −0.5): 4.16 mₑ along a, 15.5 along b and 130 along c, with a harmonic mean of 9.61. Their band comes within 0.02 eV of that edge at the zone-boundary point k = (1, 0, 0), where the gap counts as direct. Their density-of-states mass, that of one band with both spins which would hold as many carriers as all their valleys do, is 4.91 mₑ. At the edge's own wavevector, the next band of its spin lies 0.29 eV higher. Among the states within 0.1 eV of the edge, that vertical distance falls to about 0.19 eV. The other spin's edge lies about 0.42 eV higher.", "HSE06 puts the conduction bottom in the other spin, so the electrons' masses may differ from these.", "The gap of these bands, 0.52 eV, is well under HSE06's, 1.96, but HSE06 can overstate the gaps of such compounds, so either may be the nearer.", "The real crystal may be a metal, without these band edges.", "The remaining notes are on the crystal's structure and ground state.", "The lowest calculated mixture of competing phases rests on the fitted energy of V, with which that metal's compounds are usually off by 0.1 eV for each of its atoms, and seldom by over 0.3. Alloys and other metal-rich compounds of V are left out in r²SCAN+U, and one of them might lower the mixture.", "The magnetic order is undecided, since the lowest states are too close to rank with confidence.", "The gap depends on the order: in r²SCAN+U and on the same k-points, another state, with opposed spins and no net moment, has a gap that is 0.06 eV wider."], "on_the_method": {"known_error": "We have no test on magnets or on bands as narrow as its electrons', whose masses depend strongly on the functional and the U, and whose real carriers often hop as small polarons."}}, "run_times": {"this_property": ["r²SCAN+U single point with band energies, 5 runs (24 atoms, 128 k-points, spin-polarised): from 56 s (bands at 43 k-points) to 3.4 min (bands at 320 k-points) on 16 vCPUs (AMD EPYC), summing to 12 min.", "BoltzTraP2, band interpolation and Boltzmann transport (24 atoms, 7 bands, 493 irreducible k-points): 7 s on 4 vCPUs (AMD EPYC).", "Together these used 3.2 vCPU-hours."]}}